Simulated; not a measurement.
{"formula": "La2Co4Ge3Sb", "space_group": "P4mm", "property": "electric field gradients and quadrupole couplings", "method": {"name": "r²SCAN", "program": "dft", "known_error": "In our tests on 74 crystals, none a known magnet or with a U, 83 quadrupole couplings lay typically 10% from the measured ones, but small ones can be far off, and in four salts with nearly degenerate d orbitals Fe's Mössbauer splittings were mostly 1.6 to 3 times too large."}, "notes": ["The gradients are for atoms at rest. Vzz is the tensor's principal value of largest size. A coupling is the size of eQVzz/h, for the isotope's tabulated quadrupole moment Q (Stone, IAEA, INDC(NDS)-0833, 2021). A site's number counts its element's sites in the structure's order.", "Spin–orbit coupling is left out, which can move the gradients at and beside Sb. In our tests it moved some heavy elements' by next to nothing, and Bi's in Bi₂Se₃ by over half.", "The gradients are those of the magnetic state, whose order, uneven filling of the orbitals or slight distortion can give a site a gradient or an asymmetry that the structure's symmetry forbids. Where it makes a site's atoms differ, the largest is given. An NQR line leaves out the hyperfine field of that order, which would split it.", "The remaining notes are on the crystal's structure and ground state.", "r²SCAN puts the magnetic metals Cr, Fe and Co too low in energy beside many of their compounds, so one that has been made can seem unstable, most of all where that element is among its competing phases.", "r²SCAN can give a metal moments that are too large, or that the real one lacks, and can choose the wrong order."], "caution": "Some of these results are doubtful; see the notes after them.", "structure": {"cell": {"a": 4.194, "c": 10.334}, "sites": [["La", "1a", 0, 0, 0], ["La", "1b", 0.5, 0.5, 0.4836], ["Co", "2c", 0.5, 0, 0.2395], ["Co", "2c", 0.5, 0, 0.7208], ["Ge", "1a", 0, 0, 0.3487], ["Ge", "1a", 0, 0, 0.6141], ["Ge", "1b", 0.5, 0.5, 0.1358], ["Sb", "1b", 0.5, 0.5, 0.853]], "relaxed_in": "r²SCAN", "starting_structure": "a calculated one, made by putting other elements into a structure from the Materials Project or the Crystallography Open Database and relaxing it with the learned potential PET-OMat"}, "values": {"sites": {"La1": {"Vzz_1e21_V_per_m2": 2.27, "asymmetry": 0.98, "isotope": "139La", "quadrupole_coupling_size_MHz": 11.3, "highest_NQR_line_MHz": 2.17}, "La2": {"Vzz_1e21_V_per_m2": -4.64, "asymmetry": 0.3, "isotope": "139La", "quadrupole_coupling_size_MHz": 23.1, "highest_NQR_line_MHz": 4.9}, "Co1": {"Vzz_1e21_V_per_m2": -3.87, "asymmetry": 0.7, "isotope": "59Co", "quadrupole_coupling_size_MHz": 39.3, "highest_NQR_line_MHz": 7.98}, "Co2": {"Vzz_1e21_V_per_m2": 3.12, "asymmetry": 0.96, "isotope": "59Co", "quadrupole_coupling_size_MHz": 31.7, "highest_NQR_line_MHz": 6.13}, "Ge1": {"Vzz_1e21_V_per_m2": 8.78, "asymmetry": 0.08, "isotope": "73Ge", "quadrupole_coupling_size_MHz": 41.6, "highest_NQR_line_MHz": 6.93}, "Ge2": {"Vzz_1e21_V_per_m2": 9.84, "asymmetry": 0.08, "isotope": "73Ge", "quadrupole_coupling_size_MHz": 46.6, "highest_NQR_line_MHz": 7.77}, "Ge3": {"Vzz_1e21_V_per_m2": 12.9, "asymmetry": 0.04, "isotope": "73Ge", "quadrupole_coupling_size_MHz": 61.2, "highest_NQR_line_MHz": 10.2}, "Sb": {"Vzz_1e21_V_per_m2": 16.0, "asymmetry": 0.06, "Vzz_axis": "along c", "isotope": "121Sb", "quadrupole_coupling_size_MHz": 211, "highest_NQR_line_MHz": 63.2}}}, "ground_state": {"method": "r²SCAN", "program": "dft", "energy_above_hull_meV_per_atom": 74, "magnetic_order": "antiferromagnetic"}, "notes_on_the_results": {"notes": ["By Löwdin's projections, Sb's p orbital along the axis of Vzz holds 1.10 electrons, and the two across it 1.28 each on average. These counts move charge from anions to cations, so they compare only between sites with like neighbours, and to about 0.03 electron. In our tests an imbalance of under 0.2 electron followed the gradient poorly.", "At La1, La2, Co1, Co2, Ge1, Ge2 and Ge3, a coarser mesh of k-points may change the gradient by up to a quarter, or by 0.04 × 10²¹ V/m² where it is small.", "Where the asymmetry is near 1, Vzz's sign and axis say little.", "The remaining notes are on the crystal's structure and ground state.", "In its magnetic order, a distortion strains the crystal by up to 1.3%, which is averaged out in the structure that is given."]}, "run_times": {"this_property": ["r²SCAN single point with electric field gradients, 2 runs (20 atoms, spin-polarised): 2.6 min (240 k-points) and 4.3 min (540 k-points) on 16 vCPUs (AMD EPYC).", "r²SCAN single point (20 atoms, 288 k-points, spin-polarised): 4.1 min on 16 vCPUs (AMD EPYC).", "Together these used 3.0 vCPU-hours."]}}